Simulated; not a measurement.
{"formula": "LaMnNiGe2", "space_group": "I-4m2", "property": "surface energy and work function", "of": {"face": "(1 0 3)", "terminations": ["Mn, with Ge at 0.34 Å beneath it as cut", "Ni, with Ge at 0.34 Å beneath it as cut"]}, "method": {"name": "r²SCAN on a slab", "program": "dft", "known_error": "In our r²SCAN tests on four faces of Fe and Ni, work functions were 0.25 to 1.0 eV too low, and Fe's mean surface energy matched measurement; other magnets' are untested."}, "notes": ["The slab was started in the crystal's magnetic order, and no other was tried at the face.", "The surface stress is rough: in our test on one face of a metal, it went from 0.8 to 1.9 N/m with the mesh and the thickness.", "The moments are sizes, for each element's outermost atoms, however deep those lie. Each is within a sphere whose radius is about 0.4 of its atom's shortest bond, so a change in that bond at the face changes the value by that alone.", "The cut breaks 11.6 La–Ge (3.25 Å), 8.7 La–Mn (3.34 Å), 8.7 La–Ni (3.34 Å), 5.8 Mn–Ni (2.97 Å), 2.9 Ge–Ge (2.61 Å), 2.9 Mn–Ge (2.47 Å) and 2.9 Ni–Ge (2.47 Å) bonds per nm², for the two new faces together.", "The slab's two sides differ, so its energy and stress are their means, and any pair of numbers is in the order of the terminations.", "The slab is bare and stoichiometric. A learned potential (PET-OMat) chose its cut and starting positions, from which r²SCAN relaxed it, with its middle held. A reconstruction may have been missed, and no other thickness was tried.", "The remaining notes are on the crystal's structure and ground state.", "r²SCAN can give a metal moments that are too large, or that the real one lacks, and can choose the wrong order."], "structure": {"cell": {"a": 4.207, "c": 10.397}, "sites": [["La", "2a", 0, 0, 0], ["Mn", "2c", 0, 0.5, 0.25], ["Ni", "2d", 0, 0.5, 0.75], ["Ge", "4e", 0, 0, 0.3743]], "relaxed_in": "r²SCAN", "starting_structure": "a calculated one from the Alexandria database", "slab": {"atoms": 20, "thickness_A": 10.7, "surface_cell": {"a": 4.21, "b": 8.44, "gamma": 104.4}}}, "values": {"mean_surface_energy_J_per_m2": 1.08, "work_function_eV": [3.56, 4.04], "mean_tensile_surface_stress_averaged_over_directions_N_per_m": 0.9, "outer_atoms_move_out_from_slab_middle_A": [{"Mn": -0.14}, {"Ni": -0.63}], "moment_within_spheres_of_topmost_atoms_μB": [{"Mn": 3.83, "Ni": 0.16}, {"Mn": 3.54, "Ni": 0.0}], "their_moment_within_spheres_in_the_crystal_μB": [{"Mn": 3.65, "Ni": 0.32}, {"Mn": 3.65, "Ni": 0.32}]}, "ground_state": {"method": "r²SCAN", "program": "dft", "energy_above_hull_meV_per_atom": 19, "magnetic_order": "ferromagnetic"}, "notes_on_the_results": {"notes": ["Another cut of this face gives 1.18 J/m², as the mean of its two sides."]}, "run_times": {"this_property": ["The learned potential PET-OMat, first guess at the structure, which DFT may not use (5 atoms): 8 s on 4 vCPUs (AMD EPYC).", "The learned potential PET-OMat, screening and relaxations of candidate slabs, 3 runs (at most 96 atoms): from 36 s (1 face) to 2.9 min (13 faces) on 16 vCPUs, summing to 4.2 min.", "r²SCAN relaxation in a fixed cell, 6 runs (spin-polarised, cell with vacuum): from 60 s (10 atoms, 81 k-points, 5 steps) to 8.2 min (40 atoms, 25 k-points, 5 steps) on 16 vCPUs, summing to 17 min.", "r²SCAN single point, 11 runs (spin-polarised): from 43 s (10 atoms, 169 k-points, cell with vacuum) to 9.2 min (40 atoms, 49 k-points, cell with vacuum) on 16 vCPUs (Intel Xeon), summing to 35 min.", "r²SCAN single point (5 atoms, 13×13×13 k-mesh, spin-polarised): 71 s on 4 vCPUs (Intel Xeon).", "Together these used 15 vCPU-hours.", "These runs were for 6 cuts of its faces together."]}}